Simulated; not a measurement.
{"formula": "Li2LaGdF8", "space_group": "I-4", "property": "relaxed structure and formation energy", "method": {"name": "r²SCAN", "program": "dft", "known_error": "On oxides and halides in our tests, it missed measured formation enthalpies by 0.07 eV per atom and volumes by 1% on average. Its competing phases and elements may have used any of our builds. Put on one zero, their energies agreed within 0.13 meV per atom in nine of ten, but about one magnetic run in fifty ended in another state."}, "notes": ["A learned potential took the relaxation's first steps, and DFT finished it. No distortion of lower symmetry was looked for, except any that an order of spins or orbitals brings, so the crystal may be unstable against one.", "The hull is built from a list of measured and predicted phases of these elements, in the same method. Most of those were relaxed by a learned potential and then loosely by DFT, which in a few left the potential's cell as it was.", "A label such as Li1 counts that element's sites, in the structure's order.", "Our list of phases has no other structure of this formula, so none was compared.", "The gap of a halide in r²SCAN is typically 25 to 35% too narrow, by our tests.", "r²SCAN can choose the wrong magnetic order, or give one to a crystal that really has none."], "caution": "Some of these results are doubtful; see the notes after them.", "values": {"formation_energy_eV_per_atom": -4.005, "energy_above_hull_meV_per_atom": 25, "cohesive_energy_eV_per_atom": 5.52, "band_gap_eV": 6.59, "gap_is_direct": false, "least_direct_gap_eV": 6.87, "density_g_per_cm3": 4.91, "volume_Å3_per_atom": 13.03, "magnetic_order": "ferromagnetic", "kind_of_order_is_decided_in_this_method": false, "net_moment_μB_per_formula_unit": 7.0, "dimensions_of_bonding": 3, "is_polar": false, "nearest_neighbours_Å": {"Li–F": 1.89, "Gd–F": 2.29, "La–F": 2.39}, "neighbours": {"Li1": "4 F at 1.90 Å [LiF₄ tetrahedron, angles 104 to 120°]", "Li2": "4 F at 1.89 Å [LiF₄ tetrahedron, angles 102 to 126°]", "La": "8 F (4 at 2.39 and 4 at 2.45 Å) [LaF₈ triangular dodecahedron]", "Gd": "8 F (4 at 2.29 and 4 at 2.35 Å) [GdF₈ triangular dodecahedron]", "F1": "1 Li at 1.90 Å, 1 Gd at 2.35 Å and 1 La at 2.39 Å", "F2": "1 Li at 1.89 Å, 1 Gd at 2.29 Å and 1 La at 2.45 Å"}, "shortest_distances_of_other_pairs_Å": {"Li–La": 3.72, "Li–Gd": 3.72, "Li–Li": 3.86, "La–Gd": 3.86}, "lowest_mixture_of_other_formulas": [{"formula": "GdF3", "space_group": "Pnma", "share_of_atoms": 0.333, "formation_energy_eV_per_atom": -4.412, "structure_is_by_analogy": true}, {"formula": "LaF3", "space_group": "P-3c1", "share_of_atoms": 0.333, "formation_energy_eV_per_atom": -4.508, "structure_is_from": "the Materials Project"}, {"formula": "LiF", "space_group": "Fm-3m", "share_of_atoms": 0.333, "formation_energy_eV_per_atom": -3.171, "structure_is_from": "the Materials Project"}], "energy_above_that_mixture_meV_per_atom": 25}, "structure": {"cell": {"a": 5.263, "c": 11.291}, "sites": [["Li", "2a", 0, 0, 0], ["Li", "2c", 0, 0.5, 0.25], ["La", "2b", 0, 0, 0.5], ["Gd", "2d", 0, 0.5, 0.75], ["F", "8g", 0.1469, 0.2758, 0.9166], ["F", "8g", 0.1635, 0.7764, 0.3258]], "relaxed_in": "r²SCAN", "before_relaxation": {"source": "a calculated one from the Alexandria database", "space_group": "I-4", "cell": {"a": 5.34, "c": 11.351}, "sites": [["Li", "2a", 0, 0, 0], ["Li", "2c", 0, 0.5, 0.25], ["La", "2b", 0, 0, 0.5], ["Gd", "2d", 0, 0.5, 0.75], ["F", "8g", 0.1527, 0.2774, 0.916], ["F", "8g", 0.1678, 0.7779, 0.3269]]}}, "notes_on_the_results": {"notes": ["The lowest orders that were compared lie within 1 meV per magnetic atom of each other, so in this method the crystal would order only below about 10 K, if at all, unless other pairs of spins couple more strongly.", "Through its 4 F, each Li shares corners with 4 La and 4 Gd. Through its 8 F, La shares edges with 4 Gd, and corners with 8 Li. Through its 8 F, Gd shares edges with 4 La, and corners with 8 Li.", "The formation energy is relative to bcc Li, double hcp La, ferromagnetic hcp Gd and F₂ molecules.", "The magnetic order is undecided, since the lowest states are too close to rank with confidence.", "The band gap runs from the top of the valence bands at a point near k = (0.2, 0.32, 1) in the majority spin to the bottom of the conduction bands at the zone-boundary point k = (0.5, 0.5, 0) in the other. The least direct gap within one spin lies at Γ. Here k is in the reciprocal axes of the conventional cell."]}, "run_times": {"relaxation_and_ground_state": ["The learned potential PET-OMat, first guess at the structure, which DFT may not use (12 atoms): 10 s on 4 vCPUs (AMD EPYC).", "r²SCAN single point, 7 runs (spin-polarised): from 8 s (12 atoms, 75 k-points) to 52 s (12 atoms, 245 k-points) on 4 vCPUs, summing to 2.9 min.", "r²SCAN single point, 2 runs (24 atoms, spin-polarised): 10 s (32 k-points, light settings) and 27 s (128 k-points) on 16 vCPUs (Intel Xeon).", "r²SCAN relaxation (12 atoms, 75 k-points, spin-polarised, 5 steps): 21 s on 16 vCPUs (Intel Xeon).", "r²SCAN single point with band energies, 2 runs (12 atoms, 256 k-points, spin-polarised): 12 s (bands at 23 k-points) and 24 s (bands at 82 k-points) on 16 vCPUs (Intel Xeon).", "Together these used 37 vCPU-minutes."]}}